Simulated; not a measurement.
{"formula": "TiCo5", "space_group": "Cmmm", "property": "magnetic ground state among collinear orders", "method": {"name": "r²SCAN", "program": "dft", "known_error": "On metals of V to Ni other than oxides and halides in our tests, it told rightly whether a magnet has a net moment or is an antiferromagnet in 82 of 96, made strong magnets' net moments 14% too large on average, and gave moments to 13 of 22 that have no magnetic order. Its competing phases and elements may have used any of our builds. Put on one zero, their energies agreed within 0.13 meV per atom in nine of ten, but about one magnetic run in fifty ended in another state."}, "notes": ["The moments are spins alone, and a site's is that within a sphere whose radius is about 0.4 of its atom's shortest bond.", "A label such as Co1 counts that element's sites, in the structure's order.", "Moments that are too large can reverse the polarisation's sign, as they do in iron.", "r²SCAN puts the magnetic metals Cr, Fe and Co too low in energy beside many of their compounds, so one that has been made can seem unstable, most of all where that element is among its competing phases.", "In our tests r²SCAN made most magnetic metals' net moments too large, a few by over half. A weak moment can be several times too large, and even a large one may not be real."], "caution": "Some of these results are doubtful; see the notes after them.", "values": {"magnetic_order": "ferrimagnetic", "kind_of_order_is_decided_in_this_method": true, "net_moment_μB_per_formula_unit": 6.88, "magnetisation_T": 1.17, "site_moments_μB": {"Ti": -0.63, "Co1": 1.36, "Co2": 1.8, "Co3": 1.69}, "spin_polarisation_at_fermi_level_percent": -49, "list_of_orders": [{"order": "parallel spins on Co1, Co2 and Co3 with Ti opposed", "energy_meV_per_magnetic_atom": 0}, {"order": "spins opposed in none of the Co2–Co2 pairs at 2.41 Å, all of the Co3–Co3 pairs at 2.41 Å and half of the Co2–Co3 pairs at 2.45 Å (no moment on Ti)", "energy_meV_per_magnetic_atom": 156}, {"order": "spins opposed in all of the Co2–Co2 pairs at 2.41 Å, none of the Co3–Co3 pairs at 2.41 Å, half of the Co2–Co3 pairs at 2.45 Å and all of the Co1–Ti pairs at 2.50 Å (0.5 μB on Ti)", "energy_meV_per_magnetic_atom": 162}]}, "structure": {"cell": {"a": 3.483, "b": 10.996, "c": 3.575}, "sites": [["Ti", "2a", 0, 0, 0], ["Co", "2c", 0.5, 0, 0.5], ["Co", "4i", 0, 0.3259, 0], ["Co", "4j", 0, 0.1739, 0.5]], "relaxed_in": "r²SCAN", "starting_structure": "a calculated one from the Alexandria database"}, "ground_state": {"method": "r²SCAN", "program": "dft", "energy_above_hull_meV_per_atom": 39}, "notes_on_the_results": {"notes": ["By their coarse meshes of k-points, the list's energies can be several meV off.", "The polarisation is averaged over about 0.1 eV, and is negative since it favours the minority spin.", "This is the lowest state found from 28 collinear starts. The list's distances and energies, per Co, are from rougher runs with fewer k-points, on the structure relaxed from parallel spins. With the two compared states relaxed and with the full k-points, the best other state whose large spins aren't parallel lies 135 meV per Co higher. The list leaves out further states, from +163 up."]}}